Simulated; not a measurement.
{"property": "core-level binding energies and their shifts (XPS)", "surface": "amorphous HfO₂ with 6.7 OH per nm²", "species": "MoF6 (molybdenum hexafluoride), adsorbed whole. Its Mo is bonded to 1 O of the surface; 2 of its F are each bonded to 1 Hf of the surface. It accepts 1 hydrogen bond. Within the slab 2 Hf–O and 1 O–H bonds opened and 1 Hf–O and 1 O–H bonds formed.", "structure_from": "r²SCAN+rVV10 in our DFT code relaxed it, after a search with a learned potential. It's the lowest structure found in which the adsorbate stays whole, and its reactions, which may lead lower, weren't searched for. In that functional it lies at -2.64 eV from the clean slab and the free adsorbate.", "series": ["Core levels after adsorption of compounds of Mo on amorphous HfO₂ with 6.7 OH per nm², changing the ligands", "Core levels after adsorption of the compounds MF6 on amorphous HfO₂ with 6.7 OH per nm², changing the central atom M", "Core levels after adsorption of MoF6 on hydroxylated amorphous oxides, changing the oxide", "Core levels after adsorption of MoF6 on hydroxylated HfO₂, changing its form and face"], "slab": "The slab was cut from a glass that the learned potential PET-MAD-S 1.6 quenched from the melt, and that r²SCAN+rVV10 relaxed to zero stress. Its lower part is held, and carries three split water molecules. That potential placed the water, and annealed the slab, and r²SCAN+rVV10 then chose among several forms. Here its cell has 63 O, 28 Hf, 14 H, Mo and 6 F in all, on 1.19 nm², which makes 0.84 of the added species per nm². This is one patch of 1.2 nm² of one glass, whose sites differ from each other and from other patches'.", "definition": "A binding energy is the energy that takes one electron out of that atom's core shell, with the other electrons relaxed and the nuclei held, as in the main line of an X-ray photoelectron spectrum (XPS). It counts from the clean face's vacuum level, with the substrate's own lines held where they are on the clean face, as spectra are aligned in practice. A measured spectrum counts from the sample's Fermi level, and so lies several eV lower, so it's the distances between the lines here, the substrate's included, that compare with one. A shift is this line less the other, so that a positive one is a higher binding energy. Its initial-state part is the change in the depth of the shell's Kohn–Sham level without a hole, and its final-state part is the rest, which is negative where the hole is better screened. Satellites, multiplets and vibrations are left out.", "method": "Plane-wave PAW DFT in VASP 6.6.1, in r²SCAN, HSE06 and PBEsol, all on that one structure, with a cutoff of 450 eV, real-space projectors, Gaussian smearing of 0.05 eV, the Γ point, and the Coulomb kernel cut off across the vacuum. The PAW files are O, Hf_sv_GW, H, Mo_sv and F. Each energy is the difference of two self-consistent total energies, with and without the hole (ΔSCF). The hole is spherical and has no spin, and the rest of the core is frozen. The runs have no spin. The electron leaves the slab. Our own classical correction turns the thin slab, with a hole in every cell, into a thick solid with one hole. It treats the hole as a charge in a layered dielectric (after Komsa and Pasquarello, Phys. Rev. Lett. 110, 095505, 2013), whose permittivity is the slab's own answer to a field in r²SCAN. With a hole the bands' fillings are held, with few or no empty bands, so VASP's warnings of too few bands and of their order are expected. The energy is minimised until a step gains under 3 meV, or for at most 16 steps (twice, if those still gain over 30), in PBEsol from the ground state's orbitals, and then in each other functional from the last one's. That aims at the state which grows out of the ground state, though where the hole pulls an empty level down, electrons can drift into it. Charges are Bader's, from critic2, and count the hole's own. They're only a rough guide to a shift, since a hole makes its atom's basin swell, and the border between two atoms of one element moves easily. So a species' gain of Bader electrons overstates what the hole draws from the slab, most of all where its atom is bonded to the surface. A bond here is a distance within about 0.4 Å of the sum of two covalent radii.", "scale": "", "known_errors": "Our lab check was on OH, water and small molecules on oxides, half of them on TiO₂. r²SCAN missed 14 measured shifts between two lines of one element in one sample by 0.30 eV on average, or 11% of their mean size (HSE06 by 0.31 eV and PBEsol by 0.29 eV), and by 1.1 at most, and had the right sign in 14 of the 14 of 0.2 eV or more. It missed 4 distances between lines of unlike elements by 0.34 eV on average, or 0.16% (HSE06 by 0.26 eV and PBEsol by 0.53 eV), and by 0.5 at most. That met our own marks. It had no case like this one, with such a species on this sort of substrate, so these values' errors may be larger. A transition metal's own line in a compound is less sure: r²SCAN missed 6 measured shifts of Ti, Cr, Fe and Co between gases by 0.45 eV on average, or 18% (HSE06 by 0.30 eV). The scale of Mo and Hf is set in a metallic crystal, and carries over to other materials less well. On such scales r²SCAN's binding energies of gases were off from measurements by -0.1 to +0.1 eV for Sn, -1.2 to -0.3 eV for Ti, -1.1 to -0.3 eV for Cr, +0.3 to +0.4 eV for Fe and +0.2 to +0.9 eV for Co (at most 0.3%), and no other element was tested. A distance between such a line and another element's has that error too, and shifts between like compounds should be surer. On the molecules by which we chose the PAW files, r²SCAN's shifts differed on average from those of all-electron PySCF, whose whole core relaxes, by 0.17 eV for Mo (3%; 4 molecules; 0.04 eV in the final-state part alone), 0.03 eV for F (3%; 8 molecules; 0.01 eV in the final-state part alone), 0.04 eV for Hf (2%; 3 molecules; 0.25 eV in the final-state part alone) and 0.03 eV for O (2%; 8 molecules; 0.05 eV in the final-state part alone). In tests on a few insulators and semiconductors, a line moved by 0.03 eV on average and 0.16 at most with the holes twice as far apart, at the same coverage (21 holes, in PBEsol); by 0.03 eV on average and 0.10 at most with a thicker slab (9 holes, in PBEsol); by 0.01 eV on average and 0.08 at most with a finer k-mesh (15 holes, in PBEsol); by 0.03 eV on average and 0.13 at most with a cutoff of 600 eV and exact projectors (9 holes, in r²SCAN). Between our thin slabs of one compound, the distance of the substrate's own lines from each other varies by up to about 0.4 eV (0.7 in SrTiO₃). No shift of a surface species from a free molecule was checked against measurements, and such a one also has the error of the face's vacuum level. The lines are for this coverage, and include the field of the species in the other cells. In three PBEsol tests outside metals, a quarter of the coverage moved a line by 0.14 to 0.37 eV, or 14 to 27% of the species' change to the vacuum level. A line also depends on its structure: bonds 0.02 Å shorter moved one molecule's Hf 4f by 0.22 eV.", "not_calculated": "The lines of 1 further sort of atom in or beside the species.", "substrate": {"about": "Its own lines are of a hole on one atom near the clean slab's middle, which is only 6 Å under its outermost atoms, moved by their initial-state shifts to the mean of that element's atoms there.", "binding_energy_eV": {"Hf 4f7/2": {"r²SCAN": 20.53, "HSE06": 20.5, "PBEsol": 20.19}, "O 1s": {"r²SCAN": 534.35, "HSE06": 534.35, "PBEsol": 534.51}}, "standard_deviation_of_those_atoms'_levels_in_r²SCAN_eV": {"Hf": 0.2, "O": 0.3}, "electronic_permittivity_in_the_slab's_middle_in_r²SCAN": 4.4, "change_of_the_vacuum_level_from_the_clean_face's_in_r²SCAN_eV": 0.4}, "lines": [{"line": "Mo 3d5/2", "atom": "Mo1", "which_is": "Mo in MoF6, bonded to 6 F, and to O of the surface", "atoms_like_it_with_itself": 1, "bond_lengths_ang": {"F": [1.85, 1.87, 1.88, 1.9, 2.07, 2.14], "surface O": [1.74]}, "height_over_the_clean_face's_outermost_heavy_atom_ang": 0.2, "rerun": "So r²SCAN and HSE06 were run again from r²SCAN's own ground state, which stops sooner, with less of that transfer, and those are the values here. Where a transfer is real, the first value may be the better one. PBEsol's correction for the images takes the new dipole too. At first r²SCAN gave 238.94 eV.", "doubt": "Its energy was slow to settle, probably as electrons drifted into a level that the hole pulls down. So every functional's value may include some or all of that transfer, and a measured line may be split, or lie higher. The functionals differ by over 1 eV, which is far more than usual.", "binding_energy_eV": {"r²SCAN": 239.29, "HSE06": 240.37, "PBEsol": 238.57}, "shifts": [{"from": "free MoF6's Mo bonded to 6 F", "eV": {"r²SCAN": -4.38, "HSE06": -4.46, "PBEsol": -4.34}, "initial-state_part_in_r²SCAN_eV": -2.3, "final-state_part_in_r²SCAN_eV": -2.08}], "in_r²SCAN": {"bader_charge_without_and_with_the_hole_e": [3.07, 2.76], "species'_gain_of_bader_electrons_with_the_hole": 0.69, "correction_for_the_hole's_images_already_included_eV": 2.71}}, {"line": "F 1s", "atom": "F2", "which_is": "F in MoF6, bonded to Mo, and to Hf of the surface", "atoms_like_it_with_itself": 2, "bond_lengths_ang": {"Mo": [2.14], "surface Hf": [2.13]}, "height_over_the_clean_face's_outermost_heavy_atom_ang": -1.9, "binding_energy_eV": {"r²SCAN": 689.55, "HSE06": 689.57, "PBEsol": 689.48}, "shifts": [{"from": "free MoF6's F bonded to Mo", "eV": {"r²SCAN": -3.59, "HSE06": -3.64, "PBEsol": -3.61}, "initial-state_part_in_r²SCAN_eV": -2.53, "final-state_part_in_r²SCAN_eV": -1.06}], "in_r²SCAN": {"bader_charge_without_and_with_the_hole_e": [-0.71, -0.02], "species'_gain_of_bader_electrons_with_the_hole": 0.18, "correction_for_the_hole's_images_already_included_eV": 2.67}}, {"line": "F 1s", "atom": "F3", "which_is": "F in MoF6, bonded to Mo", "atoms_like_it_with_itself": 4, "bond_lengths_ang": {"Mo": [1.88]}, "height_over_the_clean_face's_outermost_heavy_atom_ang": -0.2, "binding_energy_eV": {"r²SCAN": 689.59, "HSE06": 689.67, "PBEsol": 689.5}, "shifts": [{"from": "free MoF6's F bonded to Mo", "eV": {"r²SCAN": -3.55, "HSE06": -3.54, "PBEsol": -3.59}, "initial-state_part_in_r²SCAN_eV": -2.3, "final-state_part_in_r²SCAN_eV": -1.25}], "in_r²SCAN": {"bader_charge_without_and_with_the_hole_e": [-0.61, 0.03], "species'_gain_of_bader_electrons_with_the_hole": 0.3, "range_of_the_like_atoms'_initial-state_shifts_from_this_one_eV": [0.0, 0.1], "correction_for_the_hole's_images_already_included_eV": 2.83}}, {"line": "Hf 4f7/2", "atom": "Hf4", "which_is": "surface Hf bonded to 5 O, and to 2 F of the species", "atoms_like_it_with_itself": 1, "bond_lengths_ang": {"O": [2.04, 2.05, 2.13, 2.19, 2.2], "species F": [2.13, 2.15]}, "height_over_the_clean_face's_outermost_heavy_atom_ang": -3.1, "binding_energy_eV": {"r²SCAN": 21.23, "HSE06": 21.26, "PBEsol": 20.83}, "shifts": [{"from": "the substrate's own line", "eV": {"r²SCAN": 0.7, "HSE06": 0.76, "PBEsol": 0.64}, "initial-state_part_in_r²SCAN_eV": 0.56, "final-state_part_in_r²SCAN_eV": 0.14}], "in_r²SCAN": {"bader_charge_without_and_with_the_hole_e": [2.7, 2.87], "correction_for_the_hole's_images_already_included_eV": 2.46}}, {"line": "O 1s", "atom": "O5", "which_is": "surface O bonded to Hf, and to Mo of the species", "atoms_like_it_with_itself": 1, "bond_lengths_ang": {"Hf": [2.2], "species Mo": [1.74]}, "height_over_the_clean_face's_outermost_heavy_atom_ang": -0.2, "rerun": "So r²SCAN and HSE06 were run again from r²SCAN's own ground state, which stops sooner, with less of that transfer, and those are the values here. Where a transfer is real, the first value may be the better one. PBEsol's correction for the images takes the new dipole too. At first r²SCAN gave 536.40 eV.", "doubt": "Its energy was slow to settle, probably as electrons drifted into a level that the hole pulls down. So every functional's value may include some or all of that transfer, and a measured line may be split, or lie higher. ", "binding_energy_eV": {"r²SCAN": 536.56, "HSE06": 536.74, "PBEsol": 536.52}, "shifts": [{"from": "the substrate's own line", "eV": {"r²SCAN": 2.21, "HSE06": 2.39, "PBEsol": 2.01}, "initial-state_part_in_r²SCAN_eV": 2.19, "final-state_part_in_r²SCAN_eV": 0.02}], "in_r²SCAN": {"bader_charge_without_and_with_the_hole_e": [-0.95, -0.63], "correction_for_the_hole's_images_already_included_eV": 2.83}}, {"line": "O 1s", "atom": "O6", "which_is": "surface O bonded to 2 H and Hf", "atoms_like_it_with_itself": 1, "bond_lengths_ang": {"H": [0.97, 0.97], "Hf": [2.42]}, "height_over_the_clean_face's_outermost_heavy_atom_ang": 0.7, "binding_energy_eV": {"r²SCAN": 539.6, "HSE06": 539.66, "PBEsol": 539.43}, "shifts": [{"from": "the substrate's own line", "eV": {"r²SCAN": 5.25, "HSE06": 5.31, "PBEsol": 4.92}, "initial-state_part_in_r²SCAN_eV": 2.9, "final-state_part_in_r²SCAN_eV": 2.35}], "in_r²SCAN": {"bader_charge_without_and_with_the_hole_e": [-1.27, null], "correction_for_the_hole's_images_already_included_eV": 2.98}}, {"line": "O 1s", "atom": "O7", "which_is": "surface O bonded to 3 Hf", "atoms_like_it_with_itself": 1, "bond_lengths_ang": {"Hf": [2.01, 2.07, 2.27]}, "height_over_the_clean_face's_outermost_heavy_atom_ang": -3.7, "binding_energy_eV": {"r²SCAN": 534.35, "HSE06": 534.35, "PBEsol": 534.49}, "shifts": [{"from": "the substrate's own line", "eV": {"r²SCAN": 0.0, "HSE06": 0.0, "PBEsol": -0.02}, "initial-state_part_in_r²SCAN_eV": -0.04, "final-state_part_in_r²SCAN_eV": 0.04}], "in_r²SCAN": {"bader_charge_without_and_with_the_hole_e": [-1.3, -0.79], "correction_for_the_hole's_images_already_included_eV": 2.43}}], "agreement_of_the_functionals": {"shifts_whose_sign_they_agree_on": 6, "shifts_whose_sign_they_disagree_on": 0, "other_shifts_within_0.1_eV_of_zero_in_one_or_more": 1, "their_mean_span": "0.16 eV, or 6% of the shifts' mean size"}, "clean_face's_top_atoms'_binding_energies_in_r²SCAN_eV": ["O bonded to H and 2 Hf, 2.6 Å deep: 535.39", "O bonded to H and 2 Hf, 1.3 Å deep: 536.52", "Hf bonded to 6 O, 3.3 Å deep: 20.79", "O bonded to H and Hf, 1.5 Å deep: 535.20", "Hf bonded to 7 O, 3.3 Å deep: 20.74", "O bonded to 3 Hf, 3.4 Å deep: 534.43", "O bonded to 4 Hf, 3.5 Å deep: 533.94", "O bonded to 4 Hf, 3.2 Å deep: 534.44"], "structure": {"about": "In Å, with z along the outward normal. The atoms with lines are numbered, and the rest of the species and the slab's nearest atoms follow.", "cell_ang": [[11.045, 0.0, 0.0], [-0.301, 10.819, 0.0], [0.0, 0.0, 25.0]], "atoms": ["Mo1 0.00 0.00 0.00", "F2 -0.28 0.34 -2.09", "F3 1.26 1.34 -0.39", "Hf4 1.04 -0.84 -3.27", "O5 -1.07 -1.33 -0.35", "O6 -2.78 -3.06 0.56", "O7 -2.57 -4.72 -3.91", "F -1.26 1.41 -0.25", "F 1.32 -1.11 -1.15", "F -0.73 0.30 1.70", "F 1.25 -0.74 1.16", "H -2.22 -3.85 0.64", "H -2.41 -2.41 1.16", "H -0.18 -8.12 -1.40", "Hf -1.61 -6.02 -2.72", "O 0.38 -0.66 -5.19", "O 3.08 -0.67 -3.11", "Hf -4.55 -4.20 -3.59", "O -0.57 -2.16 -2.82", "O 1.52 1.23 -3.79", "Hf -2.25 -2.55 -1.75", "O 1.87 -2.80 -3.85", "Hf -2.38 -3.58 -5.86", "H -4.32 -4.07 -0.85", "H -0.68 -2.61 -3.75", "O -3.18 -2.26 -3.47", "O -3.73 -4.17 -1.61", "H -3.40 -0.17 -0.74", "O -3.52 -0.86 -1.40", "O -4.35 -3.47 -5.52", "O -0.61 -3.19 -5.08", "O -1.17 -4.41 -1.28", "O -1.95 -7.43 -4.13", "O 0.08 -5.59 -3.67", "O -2.13 -5.44 -6.61"]}, "run_times": ["the ground state of a slab in VASP, in PBEsol and then r²SCAN and then HSE06, with its answer to a field (112 atoms): 1,302 s on 16 vCPUs (AMD EPYC).", "a core hole of a slab in VASP, in PBEsol and then r²SCAN and then HSE06, 7 runs (112 atoms): 1,281 to 1,846 s each on 16 vCPUs (AMD EPYC).", "a core hole of a slab in VASP, in r²SCAN and then HSE06, 2 runs (112 atoms): 1,765 to 2,420 s each on 16 vCPUs (AMD EPYC)."]}